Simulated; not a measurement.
{"title": "The resistivity that dilute Cl adds to Al3Y", "method": "Plane-wave PAW DFT in our DFT code, at 570 eV with a Fermi–Dirac smearing of 0.1 eV. In a small cell of 72 sites, r²SCAN relaxed each defect from one or more shaken starts with no symmetry, and the lowest end was searched for lower electronic and magnetic states in each functional but LAK, which is run without spin, and only where r²SCAN finds no moment. A moment that gains under 0.01 eV is dropped. That form, and up to two within 0.2 eV of it, were then relaxed with their symmetry held in a large cell of 288 sites at the crystal's own lattice, which chose between them. The resistivity is that of a lone defect in the infinite metal, to all orders in the large cell's self-consistent potential (on 3×3×3 k-points), and is averaged over its equivalent sites and orientations. One at.% is one defect for each 100 of the crystal's atoms. At the Y site, a separate search in that small cell began with the guest in holes beside the empty site, or in the place of an unlike neighbour that had moved onto it. A few of its lowest new ends were further starts, and were ranked in the large cell too. One is taken if it's lower by about 0.02 eV or more. PBEsol, RPBE and LAK take the same structure, scaled to their own volume of the crystal. It's the cold, dilute limit, with no phonons, clusters or Kondo effect, and with no spin–orbit coupling unless that is named.", "our tests": "In our r²SCAN tests on about ten symmetric defects in six good metals, a denser mesh or a smearing of 0.04 eV changed the resistivity by at most 2%, and a cell of half the size by at most 4% (or 5% for one very weak scatterer). On 28 impurities' places, about twice as many fresh starts of the same kinds found nothing lower by more than about 0.01 eV, but other kinds of start often did. The functionals' spread is no bound on the error. Every guest between the sites also had a separate search, which began with it in a host atom's place. That found a lower form for about one in twelve, all in compounds, and their records give that form or tell of it. About half of all the guests between the sites also had a wider search in VASP, which led to a form lower than ours for about 4% of them, so some of the rest probably have one too. Where H, B, C, N, O, F, P, S, Cl or Ar stands for a host atom, it was also searched from farther off that site. That found a lower form or pair at about one site in five, as their records say. Other guests had that search only in a few roomy hosts. About 600 of the searched sites also had a wider search in VASP, which led to a still lower form or pair at about 4% of them, so some of the rest probably have one too.", "lab check": "This method passed its lab check on elemental metals. The main method differed from the measured residual resistivities of 67 solutes and vacancies, in 12 elemental metals, by 30% on average, where our limit for passing is 35%. The 6 vacancies were off by a factor of 1.6 on average (5 too high), and the 12 solutes in cobalt by a factor of 1.6 on average (11 too low). The worst was a magnetic solute, too low by a factor of 4.9 in r²SCAN, but within a quarter in three other functionals. The main method differed from 6 less certain values, among them Ru's only two, by a factor of 2.3 on average. We found no measurement for Rh, Ir or a compound.", "host": {"formula": "Al3Y", "structure": "D019", "space group": "P6_3/mmc (194)", "a, b and c in r²SCAN, Å": [6.298, 6.298, 4.569]}, "defects": [{"defect": "Cl between the sites", "the added resistivity in the dilute limit, in µΩ·cm per at.%, as a mean over directions": {"r²SCAN": 47.3, "PBEsol": 47.7, "RPBE": 48.0, "LAK": 45.4}, "the methods' range, as % of their mean": 6, "that resistivity along each axis, in r²SCAN": {"a": 62.6, "c": 16.6}, "that resistivity from the small cell, in r²SCAN": {"relaxed": 46.3}, "the relaxed defect, in r²SCAN": {"nearest atoms' distances from it, Å (and those of their sites in the perfect crystal)": ["2 Al at 2.29 (1.78)", "2 Y at 2.65 (2.51)", "1 Y at 2.71 (2.61)"], "largest move of a host atom, Å": 0.51, "swelling of the crystal at a fixed number of sites, Å³, from the stress": 23.8}, "search": {"starts": 4, "of which ended in this form": 3, "next lowest ends, in r²SCAN": [{"eV higher, in the small cell": 1.51, "nearest atoms": {"Al": 4, "Y": 1}, "shortest distance, Å": 2.27}]}}, {"defect": "Cl bound to a vacancy on the Y site", "the added resistivity in the dilute limit, in µΩ·cm per at.%, as a mean over directions": {"r²SCAN": 54.3, "PBEsol": 54.2, "RPBE": 55.2, "LAK": 53.2}, "the methods' range, as % of their mean": 4, "that resistivity along each axis, in r²SCAN": {"a": 72.3, "c": 18.4}, "that resistivity from the small cell, in r²SCAN": {"relaxed": 53.9, "with the host's atoms left on their sites": 55.9}, "the relaxed defect, in r²SCAN": {"nearest atoms' distances from it, Å (and those of their sites in the perfect crystal)": ["3 Al at 2.40 (2.16)", "1 Y at 2.92 (2.94)"], "largest move of a host atom, Å": 0.25, "distance from the site's middle, Å": 1.62, "swelling of the crystal at a fixed number of sites, Å³, from the stress": 4.4, "Bader charge, e": -1.12, "host atoms' median Bader charges, e": {"Y": 1.43, "Al": -0.48}}, "search": {"starts": 3, "of which ended in this form": 1, "next lowest ends, in r²SCAN": [{"eV higher, in the large cell": 0.1, "nearest atoms": {"Al": 4}, "shortest distance, Å": 2.46}, {"eV higher, in the large cell": 0.11, "nearest atoms": {"Al": 4}, "shortest distance, Å": 2.36}]}}, {"defect": "Cl on the Al site", "the added resistivity in the dilute limit, in µΩ·cm per at.%, as a mean over directions": {"r²SCAN": 54.0, "PBEsol": 52.7, "RPBE": 54.8, "LAK": 53.3}, "the methods' range, as % of their mean": 4, "that resistivity along each axis, in r²SCAN": {"a": 66.6, "c": 28.9}, "that resistivity from the small cell, in r²SCAN": {"relaxed": 53.7, "with the host's atoms left on their sites": 52.1}, "the relaxed defect, in r²SCAN": {"nearest atoms' distances from it, Å (and those of their sites in the perfect crystal)": ["2 Y at 2.71 (2.69)", "2 Y at 3.12 (3.18)", "4 Al at 3.14 (3.02)", "2 Al at 3.17 (3.02)"], "largest move of a host atom, Å": 0.15, "distance from the site's middle, Å": 0.64, "swelling of the crystal at a fixed number of sites, Å³, from the stress": 6.6}, "search": {"starts": 2, "of which ended in this form": 2}}], "where it sits": {"about": "Each place's energy over the lowest one's, in eV, with any host atom that it replaces returned to the crystal. Vibrations are left out, and this doesn't say how much dissolves. The energies depend on the host's chemical potentials, and are given at the two outer bounds, where one of its own point defects costs nothing. A compound that forms a second phase first can stop an eV or more short of either. A functional is left out if those defects lack it, or if in it they would form by themselves. A place that is lowest at both bounds is lowest at any composition, and otherwise these don't settle it.", "at the bound that is rich in Al": {"between the sites": {"r²SCAN": 0.81, "PBEsol": 0.53, "RPBE": 0.73}, "bound to a vacancy on the Y site": {"r²SCAN": 0.0, "PBEsol": 0.0, "RPBE": 0.0}, "on the Al site": {"r²SCAN": 0.36, "PBEsol": 0.02, "RPBE": 0.17}}, "at the bound that is rich in Y": {"between the sites": {"r²SCAN": 1.63, "PBEsol": 1.53, "RPBE": 1.59}, "bound to a vacancy on the Y site": {"r²SCAN": 4.37, "PBEsol": 4.04, "RPBE": 3.93}, "on the Al site": {"r²SCAN": 0.0, "PBEsol": 0.0, "RPBE": 0.0}}, "halfway between those": {"between the sites": {"r²SCAN": 1.04, "PBEsol": 1.02, "RPBE": 1.07}, "bound to a vacancy on the Y site": {"r²SCAN": 2.01, "PBEsol": 2.01, "RPBE": 1.88}, "on the Al site": {"r²SCAN": 0.0, "PBEsol": 0.0, "RPBE": 0.0}}}, "series": ["The resistivity of Cl between the sites in conductors for wiring", "The resistivity of foreign atoms between the sites of Al3Y", "The resistivity of Cl in place of an atom in conductors for wiring", "The resistivity of foreign atoms on the Y site of Al3Y", "The resistivity of foreign atoms on the Al site of Al3Y"], "structures, in r²SCAN": {"crystal": {"primitive vectors, Å": [[0.0, 0.0, 4.5685], [6.2984, 0.0, 0.0], [-3.1492, 5.4545, 0.0]], "atoms, Å": ["Y 0 3.6364 1.1421", "Y 3.1492 1.8182 3.4264", "Al 0 1.5817 3.4264", "Al 1.7794 4.6637 3.4264", "Al -1.7794 4.6637 3.4264", "Al 3.1492 3.8728 1.1421", "Al 1.3698 0.7909 1.1421", "Al 4.9286 0.7909 1.1421"], "supercell, in primitive vectors": [[4, 0, 0], [0, 3, 0], [0, 0, 3]]}, "Cl between the sites": {"place in the crystal, Å": [-2.259, 2.332, 1.142], "nearest atoms, from there": ["Cl 0 0 0", "Al -1.122 1.993 0", "Al 1.165 -1.969 0", "Y -0.928 -0.536 2.422", "Y -0.928 -0.536 -2.422", "Y 2.345 1.354 0", "Al -2.767 -1.598 0", "Al 2.326 -0.822 2.313", "Al 0.452 2.426 2.313", "Al 2.326 -0.822 -2.313", "Al 0.452 2.426 -2.313", "Al 3.729 -1.563 0", "Al 0.511 4.011 0", "Al -2.311 2.369 2.322", "Al 0.896 -3.186 2.322", "Al -2.311 2.369 -2.322", "Al 0.896 -3.186 -2.322", "Y -4.088 1.325 0", "Y -0.896 -4.202 0", "Al -4.058 -0.753 2.293", "Al -2.681 -3.138 2.293", "Al -4.058 -0.753 -2.293", "Al -2.681 -3.138 -2.293", "Al -2.444 4.18 0", "Al 2.398 -4.206 0"]}, "Cl bound to a vacancy on the Y site": {"place of the site that lost its atom, Å": [0.0, 3.636, 1.142], "nearest atoms, from there": ["Cl 0 0 -1.624", "Al 0 -1.876 2.196", "Al 1.625 0.938 2.196", "Al -1.625 0.938 2.196", "Al 3.137 0.209 0.005", "Al 1.387 -2.821 0.005", "Al -1.749 2.612 0.005", "Al 1.749 2.612 0.005", "Al -3.137 0.209 0.005", "Al -1.387 -2.821 0.005", "Al 0 -2.306 -2.286", "Al 1.997 1.153 -2.286", "Al -1.997 1.153 -2.286", "Y 3.181 -1.837 2.291", "Y 0 3.674 2.291", "Y -3.181 -1.837 2.291", "Y 3.222 -1.86 -2.302", "Y 0 3.721 -2.302", "Y -3.222 -1.86 -2.302", "Y 0 0 -4.542", "Y 0 0 4.63", "Al -3.114 3.369 2.278", "Al 1.361 -4.382 2.278", "Al 4.475 1.013 2.278", "Al 3.114 3.369 2.278", "Al -4.475 1.013 2.278", "Al -1.361 -4.382 2.278"]}, "Cl on the Al site": {"place in the crystal, Å": [0.0, 1.582, 3.426], "nearest atoms, from there": ["Cl 0 0.643 0", "Al 1.395 -2.444 0", "Al -1.395 -2.444 0", "Al 1.376 -0.899 -2.365", "Al -1.376 -0.899 -2.365", "Al 1.376 -0.899 2.365", "Al -1.376 -0.899 2.365", "Y 0 2.076 -2.298", "Y 0 2.076 2.298", "Y 3.092 0.225 0", "Y -3.092 0.225 0", "Al 1.858 3.208 0", "Al -1.858 3.208 0", "Al 0 -3.231 -2.278", "Al 0 -3.231 2.278", "Al 3.143 2.303 -2.272", "Al -3.143 2.303 -2.272", "Al 3.143 2.303 2.272", "Al -3.143 2.303 2.272", "Al 0 -0.037 4.577", "Al 0 -0.037 -4.577", "Y 3.171 -3.419 -2.291", "Y -3.171 -3.419 -2.291", "Y 3.171 -3.419 2.291", "Y -3.171 -3.419 2.291", "Y 0 -5.242 0"]}}, "run_times": ["r²SCAN relaxation of the perfect crystal in our DFT code (8 atoms): 15 s on 8 vCPUs (AMD EPYC).", "r²SCAN relaxations from several starts, without symmetry, in our DFT code, 4 runs (72 to 73 atoms): 194 to 1,975 s each on 16 vCPUs (AMD EPYC, Intel Xeon).", "r²SCAN search for lower electronic states in our DFT code, 3 runs (72 to 73 atoms): 155 to 510 s each on 16 vCPUs (AMD EPYC, Intel Xeon).", "PBEsol stresses of the perfect crystal, for its volume, in our DFT code (8 atoms): 25 s on 8 vCPUs (AMD EPYC).", "PBEsol search for lower electronic states in our DFT code, 3 runs (72 to 73 atoms): 78 to 618 s each on 16 vCPUs (AMD EPYC, AMD EPYC 9755, Intel Xeon).", "RPBE stresses of the perfect crystal, for its volume, in our DFT code (8 atoms): 26 s on 8 vCPUs (AMD EPYC).", "RPBE search for lower electronic states in our DFT code, 3 runs (72 to 73 atoms): 92 to 223 s each on 16 vCPUs (AMD EPYC, Intel Xeon 6975P-C).", "r²SCAN relaxation in our DFT code, 5 runs (288 to 289 atoms): 466 to 753 s each on 16 vCPUs (Intel Xeon, Intel Xeon 6975P-C).", "r²SCAN residual resistivity in our DFT code, in which at least one calculation stopped for want of memory, 3 runs: 556 to 1,167 s each on 16 vCPUs (Intel Xeon, Intel Xeon 6975P-C).", "r²SCAN residual resistivity in our DFT code, 3 runs (288 to 289 atoms): 35 to 45 s each on one H100.", "PBEsol residual resistivity in our DFT code, in which at least one calculation stopped for want of memory, 3 runs: 233 to 587 s each on 16 vCPUs (AMD EPYC, Intel Xeon 6975P-C).", "PBEsol residual resistivity in our DFT code, 3 runs (288 to 289 atoms): 30 to 40 s each on one H100.", "RPBE residual resistivity in our DFT code, in which at least one calculation stopped for want of memory, 3 runs: 237 to 491 s each on 16 vCPUs (AMD EPYC, Intel Xeon 6975P-C, Intel Xeon Platinum 8488C).", "RPBE residual resistivity in our DFT code, 3 runs (288 to 289 atoms): 31 to 36 s each on one H100.", "LAK stresses of the perfect crystal, for its volume, in our DFT code (8 atoms): 49 s on 8 vCPUs (Intel Xeon).", "LAK residual resistivity in our DFT code, in which at least one calculation stopped for want of memory, 3 runs: 76 to 170 s each on 16 vCPUs (AMD EPYC, AMD EPYC 9R45, Intel Xeon).", "LAK residual resistivity in our DFT code, 3 runs (288 to 289 atoms): 45 to 51 s each on one H100.", "r²SCAN residual resistivity in our DFT code, 5 runs (72 to 73 atoms): 66 to 380 s each on 16 vCPUs (AMD EPYC, AMD EPYC 9755, Intel Xeon).", "r²SCAN single point on the perfect supercell in our DFT code, 2 runs (72 to 288 atoms): 18 to 87 s each on 16 vCPUs (AMD EPYC).", "PBEsol single point on the perfect supercell in our DFT code (288 atoms): 58 s on 16 vCPUs (AMD EPYC).", "RPBE single point on the perfect supercell in our DFT code (288 atoms): 57 s on 16 vCPUs (AMD EPYC).", "r²SCAN stresses of the perfect crystal, for its volume, in our DFT code (8 atoms): 35 s on 8 vCPUs (AMD EPYC)."]}